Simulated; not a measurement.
{"formula": "NbC", "space_group": "Fm-3m", "property": "relaxed structure and ground state", "method": {"name": "r²SCANh", "program": "dft", "in_general": "The crystal is relaxed with density functional theory in a plane-wave PAW code, using r²SCANh, a hybrid of r²SCAN with a tenth of exact exchange, with spin. DFT starts from a learned potential's guess (PET-MAD or PET-OMat) where that lies near the starting structure, and from the starting structure too where the guess goes far. A few collinear magnetic orders are tried wherever a moment survives, and the relaxation keeps the starting symmetry unless such an order lowers it. All this is at 0 K, for perfectly ordered crystals, without zero-point energy, spin–orbit coupling, a Hubbard U or long-range dispersion forces. Here r²SCAN relaxes each crystal first and searches its magnetic orders. r²SCANh then relaxes it again on a coarser k-mesh, and its energy is corrected to the usual mesh by the change that r²SCAN shows between the two. That leaves an error of about 2 meV per atom in an insulator, and up to 20 in a metal. Where both functionals give a crystal no moments and a gap of over 0.15 eV, and r²SCAN shows that the coarser mesh displaces its structure, that is corrected in the same way."}, "notes": ["r²SCANh began from r²SCAN's result, and ran on a coarser k-mesh. Its energy is corrected to the usual mesh by the change that r²SCAN shows between the two, which in a metal leaves it uncertain by 5 to 20 meV per atom."], "values": {"volume_Å3_per_atom": 11.17, "density_g_per_cm3": 7.8, "formation_energy_eV_per_atom": -0.662, "band_gap_eV": 0.0, "magnetic_order": "none"}, "structure": {"cell": {"a": 4.47}, "sites": [["Nb", "4a", 0, 0, 0], ["C", "4b", 0.5, 0.5, 0.5]], "relaxed_in": "r²SCANh", "starting_structure": "a measured one from the Crystallography Open Database", "before_relaxation": {"space_group": "Fm-3m", "cell": {"a": 4.469}, "sites": [["Nb", "4a", 0, 0, 0], ["C", "4b", 0.5, 0.5, 0.5]]}}, "measured": ["Measured at an unlisted temperature: a = 4.469 Å (Wyckoff, Crystal Structures, volume 1, 1963; COD 9008682). The relaxed volume is 0.1% larger."], "notes_on_the_results": {"notes": ["Relaxed NbC: space group Fm-3m, 2 atoms in the primitive cell, 11.17 Å³ per atom, 7.80 g/cm³", "Neighbours: Nb has 6 C at 2.24 Å and 12 Nb at 3.16 Å [NbC₆ octahedron]. C has 6 Nb at 2.24 Å.", "Formation energy: −0.662 eV per atom, from bcc Nb (space group Im-3m) and graphite (space group P6_3/mmc).", "Magnetism: no moments. No lower state with moments came from a search in r²SCAN, or from a start with high spins in r²SCANh.", "r²SCAN had relaxed the crystal to 11.25 Å³ per atom.", "Band gap (r²SCANh): none, so it is a metal."]}, "run_times": {"this_calculation": ["r²SCAN single point, 6 runs (2 atoms): from 1 s (13×13×13 k-mesh, light settings) to 4 s (21×21×21 k-mesh) on 4 vCPUs (Intel Xeon), summing to 15 s.", "r²SCAN relaxation, 2 runs (2 atoms): 4 s (21×21×21 k-mesh, 2 steps) and 12 s (16×16×16 k-mesh, 5 steps) on 4 vCPUs (Intel Xeon).", "r²SCANh single point, 3 runs (2 atoms, 12×12×12 k-mesh): from 26 s (spin-polarised) to 47 s on 16 vCPUs (AMD EPYC), summing to 1.8 min.", "r²SCANh relaxation (2 atoms, 12×12×12 k-mesh, 4 steps): 1.8 min on 16 vCPUs (Intel Xeon).", "Together these used 59 vCPU-minutes."]}}